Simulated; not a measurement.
{"formula": "Mo2TeSe3", "space_group": "P3m1", "property": "electric field gradients and quadrupole couplings", "method": {"name": "r²SCAN+rVV10", "program": "dft", "known_error": "In our tests on 74 crystals, 83 quadrupole couplings of various elements lay typically 10% from the measured ones, and within 25% four times in five, though small ones can be far off."}, "notes": ["The gradients are for atoms at rest. Vzz is the tensor's principal value of largest size. A coupling is the size of eQVzz/h, for the isotope's tabulated quadrupole moment Q (Stone, IAEA, INDC(NDS)-0833, 2021). A site's number counts its element's sites in the structure's order.", "Spin–orbit coupling is left out, which can move the gradients at and beside Te. In our tests it moved some heavy elements' by next to nothing, and Bi's in Bi₂Se₃ by over half.", "The remaining notes are on the crystal's structure and ground state.", "Without spin–orbit coupling, a narrow gap in r²SCAN+rVV10 of a compound of Sb, Te, Hg or Tl can be too wide as well as too narrow."], "caution": "The crystal's structure or ground state is in some doubt; see the notes after the results.", "values": {"sites": {"Mo1": {"Vzz_1e21_V_per_m2": -7.95, "asymmetry": 0.0, "Vzz_axis": "along c", "isotope": "95Mo", "quadrupole_coupling_size_MHz": 4.23, "highest_NQR_line_MHz": 1.27}, "Mo2": {"Vzz_1e21_V_per_m2": -5.52, "asymmetry": 0.0, "Vzz_axis": "along c", "isotope": "95Mo", "quadrupole_coupling_size_MHz": 2.94, "highest_NQR_line_MHz": 0.881}, "Te": {"Vzz_1e21_V_per_m2": -20.5, "asymmetry": 0.0}, "Se1": {"Vzz_1e21_V_per_m2": -9.68, "asymmetry": 0.0}, "Se2": {"Vzz_1e21_V_per_m2": -11.0, "asymmetry": 0.0}, "Se3": {"Vzz_1e21_V_per_m2": -10.6, "asymmetry": 0.0}}}, "structure": {"cell": {"a": 3.362, "c": 13.361}, "sites": [["Mo", "1a", 0, 0, 0], ["Mo", "1b", "1/3", "2/3", 0.4839], ["Te", "1a", 0, 0, 0.6244], ["Se", "1a", 0, 0, 0.3624], ["Se", "1b", "1/3", "2/3", 0.1228], ["Se", "1b", "1/3", "2/3", 0.8774]], "relaxed_in": "r²SCAN+rVV10", "starting_structure": "a calculated one from the Materials Project"}, "ground_state": {"method": "r²SCAN+rVV10", "program": "dft", "energy_above_hull_meV_per_atom": 21, "magnetic_order": "none"}, "notes_on_the_results": {"notes": ["By Löwdin's projections, Mo1's d orbitals hold 5.21 electrons, and dxy + dx²−y² − (dxz + dyz)/2 − dz² is −0.01, with z along the axis of Vzz; Mo2's d orbitals hold 5.37 electrons, and dxy + dx²−y² − (dxz + dyz)/2 − dz² is +0.03, with z along the axis of Vzz. These counts move charge from anions to cations, so they compare only between sites with like neighbours, and to about 0.03 electron. A positive imbalance makes Vzz more positive, but uneven p orbitals, which aren't counted, often outweigh it.", "The remaining notes are on the crystal's structure and ground state.", "Learned potentials relaxed some other structures of this formula and put them higher, and DFT didn't calculate them, so one may still be lower."]}, "run_times": {"this_property": ["r²SCAN+rVV10 single point with electric field gradients (6 atoms, 363 k-points): 20 s on 4 vCPUs (AMD EPYC).", "r²SCAN+rVV10 single point (6 atoms, 363 k-points): 21 s on 4 vCPUs (AMD EPYC).", "Together these used 2.7 vCPU-minutes."]}}